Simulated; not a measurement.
{"formula": "YZn3Mn4O12", "space_group": "Im-3", "property": "magnetic ground state among collinear orders", "method": {"name": "r²SCAN+U (U = 1.7 eV on Mn)", "program": "dft", "known_error": "On oxides and halides with a U in our tests, it told rightly whether a magnet has a net moment or is an antiferromagnet in 158 of 184, missed measured ordered moments by 0.3 μB on average, and gave an order to 10 of 11 that really have none. Its competing phases and elements may have used any of our builds. Put on one zero, their energies agreed within 0.13 meV per atom in nine of ten, but about one magnetic run in fifty ended in another state."}, "notes": ["The moments are spins alone, and a site's is that within a sphere whose radius is about 0.4 of its atom's shortest bond.", "The polarisation is averaged over about 0.1 eV."], "caution": "Some of these results are doubtful; see the notes after them.", "values": {"magnetic_order": "ferromagnetic", "kind_of_order_is_decided_in_this_method": true, "net_moment_μB_per_formula_unit": 13.0, "magnetisation_T": 0.77, "site_moments_μB": {"Mn": 2.91}, "spin_polarisation_at_fermi_level_percent": 100, "whole_band_gap_of_the_insulating_spin_eV": 2.76, "list_of_orders": [{"order": "parallel spins", "energy_meV_per_magnetic_atom": 0}, {"order": "spins opposed in 1/6 of the Mn–Mn pairs at 3.66 Å and 1/3 at 5.17 Å", "energy_meV_per_magnetic_atom": 31}, {"order": "spins opposed in 1/3 of the Mn–Mn pairs at 3.66 Å and 2/3 at 5.17 Å", "energy_meV_per_magnetic_atom": 56}, {"order": "spins opposed in 1/3 of the Mn–Mn pairs at 3.66 Å and half at 5.17 Å", "energy_meV_per_magnetic_atom": 62}, {"order": "spins opposed in all of the Mn–Mn pairs at 3.66 Å and none at 5.17 Å", "energy_meV_per_magnetic_atom": 168}]}, "structure": {"cell": {"a": 7.313}, "sites": [["Y", "2a", 0, 0, 0], ["Zn", "6b", 0, 0.5, 0.5], ["Mn", "8c", 0.25, 0.25, 0.25], ["O", "24g", 0, 0.183, 0.2951]], "relaxed_in": "r²SCAN+U (U = 1.7 eV on Mn)", "starting_structure": "a calculated one from the Open Quantum Materials Database"}, "ground_state": {"method": "r²SCAN+U", "program": "dft", "energy_above_hull_meV_per_atom": 89}, "notes_on_the_results": {"notes": ["By their coarse meshes of k-points, the list's energies can be several meV off.", "The pairs that O bridges at over 140° are Mn–O–Mn at 3.66 Å (144°).", "This is the lowest state found from seven collinear starts. The list's distances and energies, per Mn, are from rougher runs with fewer k-points, on the structure relaxed from parallel spins. With the two compared states relaxed and with the full k-points, the best other state of short period (spins opposed in 1/3 of the pairs at 3.66 Å and 2/3 at 5.17 Å) lies 39 meV per Mn higher. An order that turns over less often, as with two layers up and two down, or unevenly, as with one spin in four, lies closer to parallel spins, at +29 meV per Mn with the full k-points, but isn't counted as the best other state. The list leaves out further states, from +96 up.", "The electrons with a U may settle in several states, and this is the lowest that a search found in this cell.", "It is a half-metal, with its gap in the minority spin.", "The crystal comes out as a metal with its U, which suits insulators: a U favours moments, and an order of charges or orbitals that would open a gap can be missed."]}}